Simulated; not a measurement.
{"formula": "Ba2ScWO6", "space_group": "C2/m", "property": "relaxed structure and formation energy", "method": {"name": "r²SCAN+U (U = 3 eV on W)", "program": "dft", "known_error": "On oxides and halides with a U in our tests, it missed measured formation enthalpies by 0.03 eV per atom and volumes by 1% on average. Its competing phases and elements may have used any of our builds. Put on one zero, their energies agreed within 0.13 meV per atom in nine of ten, but about one magnetic run in fifty ended in another state."}, "notes": ["A learned potential took the relaxation's first steps, and DFT finished it. No distortion of lower symmetry was looked for, except any that an order of spins or orbitals brings, so the crystal may be unstable against one.", "The values with spin–orbit coupling rest on a further run, with no atom moved and the spins started along c. All the others leave it out.", "The hull is built from a list of measured and predicted phases of these elements, in the same method. Most of those were relaxed by a learned potential and then loosely by DFT, which in a few left the potential's cell as it was.", "The energies of the metals with a U, and of O₂, F₂ and Cl₂, each have a shift that is fitted to measured formation enthalpies.", "A label such as Ba1 counts that element's sites, in the structure's order.", "The formation energy is relative to bcc Ba, hcp Sc (ferromagnetic in r²SCAN, unlike the real metal; the moments lower that metal by about 40 meV per Sc atom), W's fitted energy and O₂'s fitted energy.", "Its gap is called direct or indirect in the zone of the magnetic cell, which is twice as large as the crystal's primitive cell and folds its bands.", "The formation energy isn't corrected for spin–orbit coupling.", "The gap in r²SCAN+U may be too narrow, but a U on Mo or W can also open a gap in a crystal that is really a metal.", "The magnetic orders were compared without spin–orbit coupling, which is strong on W, and can change which is lowest.", "r²SCAN+U can choose the wrong magnetic order, or give one to a crystal that really has none.", "A U can give moments to a compound with one d electron that really has none, as it does the metal SrVO₃, and VO₂, whose ions really pair.", "With a U, an order of the d orbitals can distort a crystal far more than it really does."], "caution": "Some of these results are doubtful; see the notes after them.", "values": {"formation_energy_eV_per_atom": -3.11, "energy_above_hull_meV_per_atom": 83, "band_gap_eV": 1.17, "gap_is_direct": false, "least_direct_gap_eV": 1.18, "density_g_per_cm3": 6.86, "volume_Å3_per_atom": 14.51, "magnetic_order": "antiferromagnetic", "kind_of_order_is_decided_in_this_method": true, "net_moment_μB_per_formula_unit": 0.0, "band_gap_with_spin_orbit_eV": 1.17, "dimensions_of_bonding": 3, "is_polar": false, "nearest_neighbours_Å": {"W–O": 1.91, "Sc–O": 2.01, "Ba–O": 2.78}, "neighbours": {"Ba1 and Ba2": "12 O at 2.78 to 3.38 Å", "Sc": "6 O at 2.01 to 2.24 Å [ScO₆ octahedron, uneven bonds, angles 76 to 100°]", "W1 and W2": "6 O at 1.91 to 2.02 Å [WO₆ octahedron]", "O1": "1 W at 1.91 Å, 1 Sc at 2.09 Å (W–O–Sc 163°) and 4 Ba (1 at 2.95, 2 at 2.98 and 1 at 3.38 Å)", "O2, O3 and O4": "1 W at 1.96 to 2.02 Å, 1 Sc at 2.01 to 2.24 Å (W–O–Sc 80 to 175°) and 4 Ba at 2.78 to 3.19 Å"}, "shortest_distances_of_other_pairs_Å": {"Sc–W": 2.72, "Ba–Sc": 3.43, "Ba–W": 3.55, "Ba–Ba": 3.97}, "lowest_mixture_of_other_formulas": [{"formula": "Ba3Sc2WO9", "space_group": "P-3m1", "share_of_atoms": 0.5, "formation_energy_eV_per_atom": -3.351, "structure_is_from": "our own calculations"}, {"formula": "Ba6Sc2W3O18", "space_group": "R-3m", "share_of_atoms": 0.483, "formation_energy_eV_per_atom": -3.14, "structure_is_by_analogy": true}, {"formula": "W", "share_of_atoms": 0.017}], "energy_above_that_mixture_meV_per_atom": 83}, "structure": {"cell": {"a": 10.175, "b": 5.934, "c": 10.236, "beta": 110.06}, "sites": [["Ba", "4i", 0.1291, 0, 0.392], ["Ba", "4i", 0.2841, 0, 0.8444], ["Sc", "4i", 0.4051, 0, 0.2174], ["W", "2a", 0, 0, 0], ["W", "2d", 0, 0.5, 0.5], ["O", "4i", 0.1873, 0, 0.1293], ["O", "4i", 0.389, 0, 0.6271], ["O", "8j", 0.0549, 0.2417, 0.8898], ["O", "8j", 0.1197, 0.2682, 0.6202]], "relaxed_in": "r²SCAN+U (U = 3 eV on W)", "before_relaxation": {"source": "a calculated one from the Alexandria database", "space_group": "R-3m", "cell": {"a": 5.995, "c": 29.2}, "sites": [["Ba", "6c", 0, 0, 0.1305], ["Ba", "6c", 0, 0, 0.2805], ["Sc", "6c", 0, 0, 0.4051], ["W", "3a", 0, 0, 0], ["W", "3b", 0, 0, 0.5], ["O", "18h", 0.155, 0.845, 0.4586], ["O", "18h", 0.1609, 0.8391, 0.0385]]}}, "notes_on_the_results": {"notes": ["The crystal's relaxation began in space group R-3m with 20 atoms in the primitive cell, and didn't keep that symmetry.", "Through its 12 O, Ba1 shares faces with 7 Ba, 3 Sc and 4 W, and corners with 9 Ba and 3 Sc. Through its 12 O, Ba2 shares faces with 7 Ba, 4 Sc and 3 W, and corners with 9 Ba and 3 W. Through its 6 O, Sc shares faces with 7 Ba and 1 W, and corners with 3 Ba and 3 W. Through its 6 O, W1 shares faces with 8 Ba, and corners with 6 Sc. Through its 6 O, W2 shares faces with 6 Ba and 2 Sc, and corners with 6 Ba.", "Another structure of this formula, one from Alexandria in space group R-3m, lies 69 meV per atom below the crystal. That structure has a formation energy of −3.179 eV per atom and 13.8 Å³ per atom, and is listed with 10 atoms in its primitive cell. On its own mesh of k-points, that structure's gap is 0.6 eV in r²SCAN+U (a full calculation may find another magnetic order, and a gap that differs by about 1 eV).", "The lowest calculated mixture of competing phases rests on the fitted energy of W, with which that metal's compounds are usually off by 0.1 eV for each of its atoms, and seldom by over 0.3. Alloys and other metal-rich compounds of W are left out in r²SCAN+U, and one of them might lower the mixture.", "Occupations of the d shells' natural orbitals, out of 1 for each spin, with U = 3 eV on W: W1, majority 0.96, 0.38, 0.35, 0.30 × 2 and minority 0.36, 0.35, 0.27 × 2, 0.22; W2, majority 0.89, 0.38 × 2, 0.31, 0.30 and minority 0.37 × 2, 0.29 × 2, 0.27.", "The electrons with a U may settle in several states, and this is the lowest that a search found in this cell. The orbitals with a U have less symmetry than the starting structure, and the atoms were free to follow."]}, "run_times": {"relaxation_and_ground_state": ["The learned potential PET-MAD, first guess at the structure, which DFT may not use (20 atoms): 14 s on 4 vCPUs (AMD EPYC).", "r²SCAN+U single point, 9 runs (20 atoms): from 10 s (49 k-points, light settings) to 31 s (32 k-points, spin-polarised) on 4 vCPUs (AMD EPYC), summing to 2.9 min.", "r²SCAN+U single point, 16 runs (spin-polarised): from 9 s (40 atoms, 12 k-points, light settings) to 83 s (80 atoms, 32 k-points, light settings) on 16 vCPUs (AMD EPYC), summing to 7.8 min.", "r²SCAN+U search for the lowest filling of the orbitals, 3 runs (spin-polarised, light settings): from 54 s (40 atoms, 9 k-points) to 4.5 min (20 atoms, 16 k-points) on 4 vCPUs (AMD EPYC), summing to 9.5 min.", "r²SCAN+U relaxation, 7 runs: from 11 s (20 atoms, 32 k-points, spin-polarised, 4 steps) to 79 s (40 atoms, 16 k-points, spin-polarised, 18 steps) on 16 vCPUs (AMD EPYC), summing to 4.1 min.", "r²SCAN+U single point with band energies, 3 runs (40 atoms, spin-polarised): from 19 s (12 k-points, bands at 13 k-points) to 76 s (100 k-points, bands at 55 k-points) on 16 vCPUs (AMD EPYC), summing to 2.3 min.", "r²SCAN+U+SOC single point with band energies (40 atoms, 12 k-points, bands at 13 k-points): 65 s on 16 vCPUs (AMD EPYC).", "Together these used 4.9 vCPU-hours."]}}